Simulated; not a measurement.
{"formula": "V3O2F5", "space_group": "Immm", "property": "electric field gradients and quadrupole couplings", "method": {"name": "r²SCAN+U (U = 1 eV on V)", "program": "dft", "known_error": "In our tests on 74 crystals, none a known magnet or with a U, 83 quadrupole couplings lay typically 10% from the measured ones, but small ones can be far off, and in four salts with nearly degenerate d orbitals Fe's Mössbauer splittings were mostly 1.6 to 3 times too large."}, "notes": ["The gradients are for atoms at rest. Vzz is the tensor's principal value of largest size. A coupling is the size of eQVzz/h, for the isotope's tabulated quadrupole moment Q (Stone, IAEA, INDC(NDS)-0833, 2021). A site's number counts its element's sites in the structure's order.", "The gradients are those of the magnetic state, whose order, uneven filling of the orbitals or slight distortion can give a site a gradient or an asymmetry that the structure's symmetry forbids. Where it makes a site's atoms differ, the largest is given. An NQR line leaves out the hyperfine field of that order, which would split it.", "The remaining notes are on the crystal's structure and ground state.", "In our tests on five chlorides and bromides, the gap in r²SCAN with a U was up to 1.5 eV too narrow. We have tested no fluoride, whose gap may be several eV too narrow.", "r²SCAN+U can choose the wrong magnetic order, or give one to a crystal that really has none."], "caution": "Some of these results are doubtful; see the notes after them.", "structure": {"cell": {"a": 6.278, "b": 7.371, "c": 13.608}, "sites": [["V", "4i", 0, 0, 0.1155], ["V", "8k", 0.25, 0.25, 0.25], ["O", "8m", 0.2249, 0, 0.2088], ["F", "4e", 0.1931, 0, 0], ["F", "8l", 0, 0.219, 0.3338], ["F", "8l", 0, 0.2775, 0.149]], "relaxed_in": "r²SCAN+U (U = 1 eV on V)", "starting_structure": "a calculated one from the Alexandria database"}, "values": {"sites": {"V1": {"Vzz_1e21_V_per_m2": 1.22, "asymmetry": 0.8, "Vzz_axis": "along a", "isotope": "51V", "quadrupole_coupling_size_MHz": 1.53, "highest_NQR_line_MHz": 0.306}, "V2": {"Vzz_1e21_V_per_m2": 6.23, "asymmetry": 0.54, "Vzz_axis": "at 89° to its shortest bond (to O)", "isotope": "51V", "quadrupole_coupling_size_MHz": 7.83, "highest_NQR_line_MHz": 1.63}, "O": {"Vzz_1e21_V_per_m2": -1.18, "asymmetry": 0.66, "isotope": "17O", "quadrupole_coupling_size_MHz": 0.728, "highest_NQR_line_MHz": 0.204}, "F1": {"Vzz_1e21_V_per_m2": -5.57, "asymmetry": 0.92}, "F2": {"Vzz_1e21_V_per_m2": 6.54, "asymmetry": 0.67}, "F3": {"Vzz_1e21_V_per_m2": -3.72, "asymmetry": 0.35}}}, "ground_state": {"method": "r²SCAN+U", "program": "dft", "energy_above_hull_meV_per_atom": 115, "magnetic_order": "antiferromagnetic", "kind_of_order_is_decided_in_this_method": false}, "notes_on_the_results": {"notes": ["By Löwdin's projections, V1's d orbitals hold 3.21 electrons, and dxy + dx²−y² − (dxz + dyz)/2 − dz² is +0.27, with z along the axis of Vzz; V2's d orbitals hold 3.16 electrons, and dxy + dx²−y² − (dxz + dyz)/2 − dz² is +0.34, with z along the axis of Vzz. These counts move charge from anions to cations, so they compare only between sites with like neighbours, and to about 0.03 electron. A positive imbalance makes Vzz more positive, but uneven p orbitals, which aren't counted, often outweigh it.", "Where the asymmetry is near 1, Vzz's sign and axis say little.", "The remaining notes are on the crystal's structure and ground state.", "The magnetic order is undecided, since the lowest states are too close to rank with confidence.", "The gap depends on the order: in r²SCAN+U and on the same k-points, another state, with a net moment of 6.0 μB per formula unit, has a gap that is 0.14 eV narrower.", "The electrons with a U may settle in several states, and this is the lowest that a search found in this cell."]}, "run_times": {"this_property": ["r²SCAN+U single point with electric field gradients (40 atoms, 64 k-points, spin-polarised): 45 s on 16 vCPUs (AMD EPYC).", "r²SCAN+U single point (40 atoms, 64 k-points, spin-polarised): 68 s on 16 vCPUs (AMD EPYC).", "Together these used 30 vCPU-minutes."]}}